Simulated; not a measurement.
{"formula": "Eu3Cu2Zn2P4", "space_group": "P-3m1", "property": "band gap", "method": {"name": "HSE06, without phonons or spin–orbit coupling", "program": "dft", "known_error": "In our tests HSE06 and r²SCAN disagreed on which magnets are half-metals, as on Co₂MnSi and Co₂FeSi, and we have no test of one spin's gap against measurement."}, "notes": ["The run keeps the crystal's symmetry, so it could miss a gap that needs orbitals or charges to order.", "HSE06 exaggerates a metal's splitting of the spins, and can make a half-metal of one that really has no such gap, or no moments.", "The remaining notes are on the crystal's structure and ground state.", "r²SCAN puts Eu's filled 4f levels too high, which narrows the gap of a compound of divalent Eu or closes it, and its volume can be 5% too small.", "r²SCAN can choose the wrong magnetic order in a metal."], "caution": "The crystal's structure or ground state is in some doubt; see the notes after the results.", "structure": {"cell": {"a": 4.045, "c": 15.14}, "sites": [["Eu", "1a", 0, 0, 0], ["Eu", "2c", 0, 0, 0.2715], ["Cu", "2d", "1/3", "2/3", 0.1361], ["Zn", "2d", "1/3", "2/3", 0.5608], ["P", "2d", "1/3", "2/3", 0.3947], ["P", "2d", "1/3", "2/3", 0.8637]], "relaxed_in": "r²SCAN", "starting_structure": "a measured one from the Crystallography Open Database"}, "values": {"band_gap_eV": 0.0, "gap_of_one_spin_eV": 0.8}, "ground_state": {"method": "r²SCAN", "program": "dft", "energy_above_hull_meV_per_atom": 0, "band_gap_eV": 0.0, "magnetic_order": "ferromagnetic", "kind_of_order_is_decided_in_this_method": false}, "notes_on_the_results": {"notes": ["It is a half-metal in HSE06: the minority spin has a gap of 0.80 eV, with the Fermi level about 0.4 eV above the gap's lower edge.", "In r²SCAN it is a half-metal too.", "The remaining notes are on the crystal's structure and ground state.", "Its volume ends 5% smaller than in the measured structure from which it began, which is beyond the usual error.", "The magnetic order is undecided, since the lowest states are too close to rank with confidence."]}, "run_times": {"this_property": ["HSE06 single point with band energies, 2 runs (11 atoms, 98 k-points, bands at 5 k-points, spin-polarised): 4.7 to 6.1 min each on 16 vCPUs (AMD EPYC).", "PBEsol+U single point, 2 runs (11 atoms, 16 k-points, spin-polarised): 7 to 9 s each on 4 vCPUs (AMD EPYC).", "PBEsol+U search for the lowest filling of the orbitals (11 atoms, 16 k-points, spin-polarised, light settings): 12 s on 4 vCPUs (AMD EPYC).", "Together these used 2.9 vCPU-hours."]}}